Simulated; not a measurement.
{"formula": "BiAuO2", "space_group": "R-3m", "property": "Mössbauer parameters", "of": {"nucleus": "197Au"}, "method": {"name": "r²SCAN", "program": "dft", "known_error": "Those of linear gold(I) were 11 to 38% too small, and those of square-planar gold(III) up to 1.9 mm/s off, most of all where the measured one is near zero."}, "notes": ["Spin–orbit coupling is left out, which can move the gradients at and beside Bi and Au. In our tests it moved some heavy elements' by next to nothing, and Bi's in Bi₂Se₃ by over half.", "The remaining notes are on the crystal's structure and ground state.", "With spin–orbit coupling a gap in r²SCAN is usually too narrow, so it needn't be nearer the real one than the gap without."], "caution": "The crystal's structure or ground state is in some doubt; see the notes after the results.", "values": {"sites": {"Au": {"isomer_shift_mm_per_s": null, "quadrupole_splitting_mm_per_s": -4.18, "Vzz_1e21_V_per_m2": -39.4, "asymmetry": 0, "Vzz_axis": "along c (towards a neighbouring O)"}}}, "structure": {"cell": {"a": 3.734, "c": 18.3}, "sites": [["Bi", "3a", 0, 0, 0], ["Au", "3b", 0, 0, 0.5], ["O", "6c", 0, 0, 0.3901]], "relaxed_in": "r²SCAN", "starting_structure": "a calculated one from the Alexandria database"}, "ground_state": {"method": "r²SCAN", "program": "dft", "energy_above_hull_meV_per_atom": 140, "magnetic_order": "none"}, "notes_on_the_results": {"notes": ["The parameters are for atoms at rest. Velocities are for the γ ray of 77.3 keV. The splitting has the sign of eQVzz, for the ground level's tabulated quadrupole moment Q of +547 mb (Stone, IAEA, INDC(NDS)-0833, 2021).", "At Au the isomer shift comes out as +1.63 mm/s.", "By Löwdin's projections in the DFT code, Au's d orbitals hold 9.54 electrons, and dxy + dx²−y² − (dxz + dyz)/2 − dz² is +0.41, with z along the axis of Vzz. These counts move charge from anions to cations, so they compare only between sites with like neighbours, and to about 0.03 electron. A positive imbalance makes Vzz more positive, but uneven p orbitals, which aren't counted, often outweigh it.", "The isomer shift is against a source in Pt, from the density at the nucleus by a straight line that is fitted to the measured shifts of 12 sites. It misses those by nearly a fifth of their range, so the shift isn't given as a value.", "The remaining notes are on the crystal's structure and ground state.", "Another structure of this formula, one from the Materials Project in space group P2_1/m, lies 91 meV per atom below the crystal.", "In our tests on compounds of Rh, Ir, Pd, Pt or Au with oxygen or a halogen, so narrow a gap in r²SCAN was typically 45 to 65% narrower than HSE06's, which may itself be too wide."]}, "run_times": {"this_property": ["r²SCAN single point with electric field gradients (4 atoms, 500 k-points): 13 s on 4 vCPUs (Intel Xeon).", "r²SCAN single point (4 atoms, 500 k-points): 4 s on 4 vCPUs (AMD EPYC).", "Together these used 68 vCPU-seconds."]}}